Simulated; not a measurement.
{"formula": "MgCdTe2", "space_group": "R3m", "property": "point defect", "of": {"defect": "Li on Cd's site"}, "method": {"name": "r²SCAN+rVV10 supercell at one k-point, searched from several starting structures in PBEsol, corrected for its size, and set against HSE06's band edges", "program": "VASP 6.6.1, with our DFT code for the band edges and the permittivity, and pydefect 0.10.1 for the correction", "known_error": "Twenty-four acceptors' levels were 0.26 eV from measured ones on average, and mostly too deep; formation energies were 0.5 eV off for Schottky and Frenkel pairs, nearly all in halides, and a like calculation of neutral oxygen vacancies was 0.8 eV off."}, "notes": ["Charges from +1 to −1 were calculated, in a supercell of 48 atoms whose images lie 12.1 Å apart. There, at one mean-value k-point, away from Γ, VASP relaxed eight defect structures with PBEsol, and then, with r²SCAN+rVV10, the best at each charge that the defect held. A relaxation stops, often at its first step in the second functional, once it is predicted to gain under 4 meV more in the first or 8 meV in the second, and that gain is counted. One that runs out of steps may have up to 50 meV left. The size correction (after Kumagai and Oba) uses a static permittivity of 8.6 to 8.7 by axis.", "Only the nearest neighbours are listed, so longer bonds may be left out.", "The remaining notes are on the crystal's structure and ground state.", "The gap in r²SCAN+rVV10 is typically 20 to 30% too narrow, by our tests.", "With spin–orbit coupling a gap in r²SCAN+rVV10 is usually too narrow, so it needn't be nearer the real one than the gap without."], "values": {"host_band_gap_eV": 2.22, "stable_charges": [0, -1], "transition_levels": [{"charges": "0/-1", "above_valence_band_eV": 0.11, "below_conduction_band_eV": 2.11, "kind": "shallow acceptor"}], "formation_energy_with_fermi_level_at_valence_band_top_eV": {"+1": 1.32, "0": 1.22, "-1": 1.33}, "formation_energy_with_fermi_level_in_mid_gap_eV": 0.23, "growth_for_these_energies": {"favours_the_defect": "most", "chemical_potentials_from_elements_at_0_K_eV": {"Li": -1.72, "Cd": -0.94}, "in_equilibrium_with": ["solid MgTe from the Materials Project", "solid Li₂Te from the Materials Project", "solid MgTe₂ from the Materials Project"]}}, "structure": {"cell": {"a": 4.585, "c": 22.399}, "sites": [["Mg", "3a", 0, 0, 0], ["Cd", "3a", 0, 0, 0.4986], ["Te", "3a", 0, 0, 0.3725], ["Te", "3a", 0, 0, 0.8755]], "relaxed_in": "r²SCAN+rVV10", "starting_structure": "a calculated one from the Alexandria database"}, "ground_state": {"method": "r²SCAN+rVV10", "program": "our DFT code", "energy_above_hull_meV_per_atom": 2, "magnetic_order": "none"}, "notes_on_the_results": {"notes": ["Aligned by the mean electrostatic potential, HSE06's valence-band top lies 0.25 eV below r²SCAN+rVV10's, and its conduction-band bottom 0.13 eV above r²SCAN+rVV10's, whose gap is 1.84 eV with the supercell's settings. These values leave out spin–orbit coupling, which narrows the ground state's gap by 0.26 eV. Unless it is said below, a deep level stays put while those edges move, so its depth changes by that edge's shift.", "The level (0/−1) is shallow: no deeper state of its hole was found by a search that began in PBEsol, and a hydrogen-like model with a calculated band mass of 0.59 free-electron masses binds it by roughly 0.11 eV. No positive state was found to be stable in the gap (though +1 misses by only 0.10 eV).", "At a charge of −1, it has 4 Te at 2.73 Å, where Cd had 4 Te at 2.82 Å.", "At a charge of +1 it or the atoms near it can rearrange, but the best such structure that was found misses being stable by 0.10 eV where it comes nearest: it has 4 Te at 2.62 to 2.79 Å, where Cd had 4 Te at 2.82 Å, and lies 0.6 Å off the site, and 2 Te atoms have moved 0.9 Å off their sites.", "These energies put the crystal 2 meV per atom above its competing phases of other formulas, which is within the functional's error, so it is taken as level with them, which narrows the chemical potentials' range or fixes them.", "With the Fermi level less than 0.88 eV below the conduction-band bottom its energy is below zero, so it would form until it had pushed the Fermi level back."]}, "run_times": {"this_property": ["Our DFT code, r²SCAN single point, 2 runs (4 atoms): 4 s (64 k-points) and 8 s (256 k-points) on 4 vCPUs (AMD EPYC).", "Our DFT code, r²SCAN single point with band energies, 3 runs (4 atoms): from 4 s (196 k-points, bands at 4 k-points) to 11 s (64 k-points, bands at 68 k-points) on 4 vCPUs (AMD EPYC), summing to 20 s.", "Our DFT code, HSE06 single point (4 atoms, 64 k-points): 15 s on 16 vCPUs (AMD EPYC).", "Our DFT code, r²SCAN DFPT Γ-point phonons, permittivity and Born charges with their ground state (4 atoms, 108 k-points, 500-point k-mesh for the density and further k-points of its own for the field's response): 48 s on 4 vCPUs (AMD EPYC).", "pydefect, finite-size charge corrections, 7 runs: 2 to 3 s each on 4 vCPUs (AMD EPYC), summing to 15 s.", "Its runs, timed or not, include those on the perfect crystal, and any on an element, but not those behind its hull of competing phases."]}}